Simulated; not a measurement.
{"series": "O between two crystals of W(110)", "what_changes": "its amount", "about": "These values are gathered from the members' own records, and the series may have further members that aren't given here. A pair of members is compared in the methods that have both. The methods disagree on it if two put it in opposite orders, each by more than any stated margin, and it's otherwise too close to tell if one is within that margin. Signs are counted likewise. A percentage is null where the mean size is within the margin. Agreement between methods doesn't show that they're right.", "quantities": [{"quantity": "the specific resistance at 300 K, in fΩ m²", "methods_and_checks": ["Landauer transmission at zero bias between perfect leads, by plane-wave DFT, with every method on one structure. The value is 1/G − (1/G₁ + 1/G₂)/2, where G₁ and G₂ are the ballistic conductances of the two leads alone. A join with foreign atoms is in the lowest form that was found with the conductors' faces free to rearrange, and not as a process would leave it. Leads of one conductor are aligned or twinned, so their clean join has no ordinary grain boundary and little or no resistance, whereas two conductors' has its own. Its values can differ twofold between nearly tied forms, or between repeats. This method missed its lab check. On sharp joins of 27 pairs of elemental metals, the main method differed from the resistances measured in cold, mostly sputtered multilayers by a factor of 1.8 on average, with 16 too high, and several off by over threefold. A magnet counted by a quarter of the sum of its two spins' resistances. Without the 4 pairs that mix most in those samples the mean factor was 1.6. Where two pairs' measurements differ by over 75%, it ordered them rightly 83% of the time. Through a layer of h-BN it was many orders of magnitude under the one measurement, whose transferred sheet may not have been in clean contact. We found no usable measurement for a conducting liner, a residue or a compound's join."], "members": [{"member": "about 3 O atoms per nm²", "note": "It has 3.5 per nm². From the bottom up, the repeat's layers of atoms around the O are 8 W / 8 W / 1 O / 7 W / 1 O / 8 W / 8 W, with 2.2, 1.3, 0.9, 0.9, 1.3 and 2.2 Å between their mean heights. The plane there that the fewest bonds between the leads' atoms cross has 93% as many as in the lower crystal, counting a bond as fading from 2.83 to 3.16 Å. Other forms, in r²SCAN: 0.504 (0.06 J/m² higher).", "r²SCAN": 0.577, "PBEsol": 0.526, "LAK": 0.629, "PBEsol+SOC": 0.673}, {"member": "about 7.5 O atoms per nm²", "note": "It has 7.0 per nm². From the bottom up, the repeat's layers of atoms around the O are 8 W / 8 W / 2 O / 6 W / 2 O / 8 W / 8 W, with 2.2, 1.3, 1.0, 0.9, 1.3 and 2.2 Å between their mean heights. The plane there that the fewest bonds between the leads' atoms cross has 84% as many as in the lower crystal, counting a bond as fading from 2.83 to 3.16 Å. Other forms, in r²SCAN: 0.805 (0.15 J/m² higher).", "r²SCAN": 0.894, "PBEsol": 0.837, "LAK": 0.924, "PBEsol+SOC": 1.1}, {"member": "about 15 O atoms per nm²", "note": "It has 15.8 per nm². From the bottom up, the repeat's layers of atoms around the O are 8 W / 8 W / 8 O / 1 O / 8 W / 8 W, with 2.2, 1.3, 1.2, 0.9 and 2.2 Å between their mean heights. One plane there is crossed by no bond of under 3.16 Å between the leads' atoms. Other forms, in r²SCAN: 3.52 (0.13 J/m² higher).", "r²SCAN": 5.19, "PBEsol": 4.32, "LAK": 5.91, "PBEsol+SOC": 5.14}, {"member": "about 28 O atoms per nm²", "note": "It has 28.2 per nm². From the bottom up, the repeat's layers of atoms around the O are 8 W / 8 W / 8 O / 8 O / 8 W / 8 W, with 2.2, 1.2, 2.7, 1.2 and 2.2 Å between their mean heights. One plane there is crossed by no bond of under 3.16 Å between the leads' atoms.", "r²SCAN": 112.0, "PBEsol": 97.2, "LAK": 106.0, "PBEsol+SOC": 100.0}, {"member": "about 45 O atoms per nm²", "note": "It has 45.8 per nm². From the bottom up, the repeat's layers of atoms around the O are 8 W / 8 W / 8 O / 4 O + 1 W (over 1.1 Å) / 1 W / 6 O + 2 W (over 1.1 Å) / 8 O / 8 W / 8 W, with 2.2, 1.2, 2.4, 1.1, 1.0, 2.3, 1.3 and 2.2 Å between their mean heights. One plane there is crossed by no bond of under 3.16 Å between the leads' atoms. In r²SCAN and LAK: under 1% of the channels pass, so this is tunnelling, for which the method gives only trends and orders of magnitude. Other forms, in r²SCAN: 3.86e+03 (0.12 J/m² higher) and 13.9 (0.13 J/m² higher).", "r²SCAN": 150.0, "PBEsol": 70.7, "LAK": 237.0, "PBEsol+SOC": 79.3}], "agreement": {"margin": 0.02, "all methods": {"on_each_member's_sign": {"agree": 5, "disagree": 0}, "on_each_pair's_order": {"agree": 9, "disagree": 1}}, "PBEsol against r²SCAN": {"on_each_member's_sign": {"agree": 5, "disagree": 0}, "on_each_pair's_order": {"agree": 9, "disagree": 1}, "mean_difference": -19.0, "mean_absolute_difference_as_percent_of_the_mean_size": 35.4, "mean_absolute_difference_in_changes_between_members_as_percent_of_their_mean_size": 42.3}, "LAK against r²SCAN": {"on_each_member's_sign": {"agree": 5, "disagree": 0}, "on_each_pair's_order": {"agree": 10, "disagree": 0}, "mean_difference": 16.4, "mean_absolute_difference_as_percent_of_the_mean_size": 34.9, "mean_absolute_difference_in_changes_between_members_as_percent_of_their_mean_size": 45.5}, "PBEsol+SOC against r²SCAN": {"on_each_member's_sign": {"agree": 5, "disagree": 0}, "on_each_pair's_order": {"agree": 9, "disagree": 1}, "mean_difference": -16.5, "mean_absolute_difference_as_percent_of_the_mean_size": 30.9, "mean_absolute_difference_in_changes_between_members_as_percent_of_their_mean_size": 37.5}}}, {"quantity": "the least work of separation that was found, with the foreign atoms free to take either face, in J/m²", "methods_and_checks": ["Plane-wave DFT, at 0 K, with the other methods as single points. A join with foreign atoms is in the lowest form that was found with the conductors' faces free to rearrange, and not as a process would leave it. Leads of one conductor are aligned or twinned, so their clean join has no ordinary grain boundary and little or no resistance, whereas two conductors' has its own. Its values can differ twofold between nearly tied forms, or between repeats. The work of separation is the least that was found for a cut at the join, with the foreign atoms free to take any place on either face, so a fast crack may need more. The leads' atoms only relax after each such move, though that can rebuild a face. None comes from or goes to the bulk on parting, so the faces keep any vacancies of the join. Works of adhesion missed our lab check, on 12 similar pairs, nearly all with Cu. Clean cells at 0 K differed from the measurements, most of which were made hot, by 99% of their size on average (10 too high)."], "members": [{"member": "about 3 O atoms per nm²", "note": "It has 3.5 per nm². From the bottom up, the repeat's layers of atoms around the O are 8 W / 8 W / 1 O / 7 W / 1 O / 8 W / 8 W, with 2.2, 1.3, 0.9, 0.9, 1.3 and 2.2 Å between their mean heights. The plane there that the fewest bonds between the leads' atoms cross has 93% as many as in the lower crystal, counting a bond as fading from 2.83 to 3.16 Å. On parting, 1 W of the leads moved by over 1 Å (up to 2.7), and the work includes whatever that rebuilding gains.", "r²SCAN": 5.27, "PBEsol": 5.45, "RPBE": 4.43}, {"member": "about 7.5 O atoms per nm²", "note": "It has 7.0 per nm². From the bottom up, the repeat's layers of atoms around the O are 8 W / 8 W / 2 O / 6 W / 2 O / 8 W / 8 W, with 2.2, 1.3, 1.0, 0.9, 1.3 and 2.2 Å between their mean heights. The plane there that the fewest bonds between the leads' atoms cross has 84% as many as in the lower crystal, counting a bond as fading from 2.83 to 3.16 Å.", "r²SCAN": 3.86, "PBEsol": 4.11, "RPBE": 2.94}, {"member": "about 15 O atoms per nm²", "note": "It has 15.8 per nm². From the bottom up, the repeat's layers of atoms around the O are 8 W / 8 W / 8 O / 1 O / 8 W / 8 W, with 2.2, 1.3, 1.2, 0.9 and 2.2 Å between their mean heights. One plane there is crossed by no bond of under 3.16 Å between the leads' atoms.", "r²SCAN": 1.22, "PBEsol": 1.19, "RPBE": 0.32}, {"member": "about 28 O atoms per nm²", "note": "It has 28.2 per nm². From the bottom up, the repeat's layers of atoms around the O are 8 W / 8 W / 8 O / 8 O / 8 W / 8 W, with 2.2, 1.2, 2.7, 1.2 and 2.2 Å between their mean heights. One plane there is crossed by no bond of under 3.16 Å between the leads' atoms. A small or negative work, as in r²SCAN, PBEsol and RPBE, is unsure, since these methods have no long-range dispersion and only r²SCAN relaxed the gap. A negative one can mean that the rearranged halves lie lower, or that the faces repel at that gap in that method.", "r²SCAN": 0.09, "PBEsol": 0.0, "RPBE": -0.12}, {"member": "about 45 O atoms per nm²", "note": "It has 45.8 per nm². From the bottom up, the repeat's layers of atoms around the O are 8 W / 8 W / 8 O / 4 O + 1 W (over 1.1 Å) / 1 W / 6 O + 2 W (over 1.1 Å) / 8 O / 8 W / 8 W, with 2.2, 1.2, 2.4, 1.1, 1.0, 2.3, 1.3 and 2.2 Å between their mean heights. One plane there is crossed by no bond of under 3.16 Å between the leads' atoms. On parting, 3 W of the leads moved by over 1 Å (up to 4.3), and the work includes whatever that rebuilding gains. A small or negative work, as in r²SCAN, PBEsol and RPBE, is unsure, since these methods have no long-range dispersion and only r²SCAN relaxed the gap. A negative one can mean that the rearranged halves lie lower, or that the faces repel at that gap in that method.", "r²SCAN": 0.11, "PBEsol": 0.0, "RPBE": -0.01}], "agreement": {"margin": 0.05, "all methods": {"on_each_member's_sign": {"agree": 3, "disagree": 1, "too_close_to_tell": 1}, "on_each_pair's_order": {"agree": 9, "disagree": 0, "too_close_to_tell": 1}}, "PBEsol against r²SCAN": {"on_each_member's_sign": {"agree": 3, "disagree": 0, "too_close_to_tell": 2}, "on_each_pair's_order": {"agree": 9, "disagree": 0, "too_close_to_tell": 1}, "mean_difference": 0.04, "mean_absolute_difference_as_percent_of_the_mean_size": 6.3, "mean_absolute_difference_in_changes_between_members_as_percent_of_their_mean_size": 7.0}, "RPBE against r²SCAN": {"on_each_member's_sign": {"agree": 3, "disagree": 1, "too_close_to_tell": 1}, "on_each_pair's_order": {"agree": 9, "disagree": 0, "too_close_to_tell": 1}, "mean_difference": -0.598, "mean_absolute_difference_as_percent_of_the_mean_size": 28.3, "mean_absolute_difference_in_changes_between_members_as_percent_of_their_mean_size": 16.2}}}]}